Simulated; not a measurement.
{"material": "amorphous SiO₂/largely crystalline HfO₂ with an oxide layer of 75% Ra and 25% Y", "family": "dipole layers between amorphous silica and largely crystalline hafnia", "design": {"dopant": "Ra", "codopant": "Y", "share": 25}, "added_cations_1e14_per_cm2": {"Ra": 5.44, "Y": 1.81}, "method": "Learned potentials made this structure. NEP89 quenched the two films, and PET-MAD relaxed them, and then, with every mass set to 25 u, melted the middle of the stack at 5000 K, held it at 3200 K for 4.5 ps, cooled it to 1400 K in 9 ps and then to 100 K, and relaxed it. r²SCAN at 500 eV (PAW, Γ point, dipole correction) then relaxed it for up to 12 steps, towards 0.12 eV/Å. Atoms tagged 0 stayed where the potentials put them, and those tagged 2 moved as one body. The undoped stacks' and crystalline oxides' values were calculated beforehand in the DFT code, with the same PAW files. A threshold shift is the vacuum step of a blank, which is the same stack with a layer of HfO₂, less this stack's.", "check_against_measurements": "This method missed its check: for six elements, differences between mean shifts were 0.32 V off, where 0.25 was allowed and predicting no change gives 0.44. That supports a large change's direction, and not its size. The other quantities are unchecked. No measured shift was compared for Ra. Measured with Y alone, in other stacks: −0.14 V for 0.1 nm of its oxide, and −0.22 V for 0.7 nm (Zheng et al., IEEE Transactions on Electron Devices, 2022).", "limits": "There is no silicon channel, gate metal or fixed charge, and the layer was put at the interface by hand. The potentials have no explicit long-range electrostatics. PET-MAD's energies favour large dipoles more than r²SCAN's do, so it probably exaggerates differences between layers. The slab's free faces can set its gap. The melt's height is fixed by an assumed volume for each oxide, which the added thickness mostly repeats.", "note": "This is one small glass. Its step scatters from glass to glass by 0.6 to 1.2 V, depending on the layer, so only the mean of many is a prediction. A state's shares are as the DFT code divides it among the atoms, and another division would give other shares.", "zero_of_the_shifts": "The blank only adds HfO₂ to HfO₂, which should shift nothing, yet its vacuum step lies 0.26 ± 0.05 V from that of the stack with no layer, for an unknown cause. So the zero of these shifts is unsure by about that much, and those from the blank were mostly more negative than the measured ones.", "threshold_shift_of_all_cells_V": {"mean": -0.952, "standard_error": 0.089, "cells": 128, "mean_from_the_stack_with_no_layer": -0.687}, "r2SCAN": {"vacuum_step_hafnia_less_silica_eV": -0.009, "slab_gap_eV": 4.011, "highest_filled_state_shares": {"O": 0.96, "Si": 0.0, "Hf": 0.04, "Ra": 0.0, "Y": 0.0}, "lowest_empty_state_shares": {"O": 0.66, "Si": 0.18, "Hf": 0.05, "Ra": 0.09, "Y": 0.02}, "threshold_shift_V": -1.782, "largest_force_left_eV_per_angstrom": 0.261, "dopants": {"Ra": {"effective_coordination_number": 7.08, "oxygen_bond_angstrom": 2.848, "share_of_its_oxygens_on_Si": 0.25, "share_of_its_oxygens_on_Hf": 0.83}, "Y": {"effective_coordination_number": 5.74, "oxygen_bond_angstrom": 2.283, "share_of_its_oxygens_on_Si": 0.73, "share_of_its_oxygens_on_Hf": 0.45}}, "Si_O_Si_bridges": 43, "oxygens_on_one_Si": 10, "O_O_bonds": 0}, "structure_from_the_learned_potentials": {"cell_angstrom": [10.5, 10.5, 30.0], "elements": "O O Si O Si O Si O O O O Si O Si O O Si O O O O O O Si O O O O Si O O O Si Si Si O O Si O O Si O Si O O Si Si O O Si O Si Si O Si Si O O O O O O O O O O O Si O O Si Si Hf O O Hf O Hf Hf O O O O O O Hf O Hf O O O O O Hf Hf O Hf Hf O O Hf Hf O O Hf Hf Hf O O Hf O Hf O O O O O O Hf Hf O O O Hf O Hf O O O O O O O O O O O O Hf O O O Hf Hf O O O O O Ra Ra Y O O Ra Ra O O Y Ra Ra", "tags": "11100011000100101010111111001111011110100100110001010000101110011011010122222211221222221121222212211121121121211122221212121121112111112112112111111111111111111", "positions_angstrom": [[7.65, 2.998, 10.597], [3.255, 10.237, 16.236], [1.259, 6.985, 13.365], [10.055, 2.446, 9.059], [4.059, 4.326, 6.109], [10.076, 6.903, 7.901], [1.73, 8.639, 10.96], [9.199, 3.197, 13.037], [9.13, 8.247, 6.022], [6.52, 6.773, 7.864], [8.006, 0.011, 5.954], [2.176, 0.837, 15.713], [5.602, 4.932, 6.043], [1.937, 6.441, 5.801], [1.387, 7.54, 9.831], [5.473, 0.71, 6.692], [6.111, 5.45, 11.818], [7.048, 4.171, 8.096], [10.446, 0.399, 12.763], [9.766, 10.467, 7.807], [9.201, 0.459, 10.337], [5.253, 8.222, 9.569], [3.327, 8.751, 11.302], [4.058, 1.677, 9.303], [5.496, 2.421, 9.158], [1.303, 7.883, 14.705], [3.003, 5.303, 5.263], [2.064, 6.485, 7.426], [0.082, 0.588, 11.176], [6.002, 4.927, 10.284], [1.294, 4.317, 9.162], [6.185, 7.036, 12.136], [3.913, 1.186, 6.536], [7.162, 8.327, 11.774], [6.558, 3.584, 9.51], [5.936, 9.468, 11.708], [0.875, 8.188, 12.276], [9.46, 9.825, 6.317], [4.776, 4.932, 12.568], [7.665, 1.368, 8.149], [1.809, 9.397, 6.058], [7.747, 7.97, 10.242], [6.841, 5.403, 7.04], [6.835, 9.361, 8.068], [0.738, 2.144, 11.096], [0.314, 3.403, 10.046], [6.793, 7.977, 8.923], [0.389, 10.054, 5.533], [3.007, 0.001, 5.826], [4.708, 9.321, 10.614], [3.948, 2.685, 5.817], [2.921, 4.349, 9.15], [1.074, 7.456, 8.262], [0.328, 6.162, 5.496], [9.141, 1.09, 8.823], [9.542, 6.713, 6.374], [3.204, 2.902, 9.898], [3.537, 4.511, 7.59], [4.322, 0.314, 10.12], [7.554, 4.932, 12.377], [9.809, 4.394, 10.832], [3.166, 1.264, 7.981], [1.465, 8.93, 7.621], [2.267, 3.939, 12.566], [2.722, 6.446, 12.873], [2.218, 7.992, 5.296], [1.197, 10.103, 10.544], [8.55, 3.822, 11.703], [8.254, 5.712, 6.261], [3.282, 5.365, 10.407], [6.946, 0.243, 7.198], [3.218, 5.086, 12.045], [9.827, 8.738, 24.3], [2.823, 2.241, 22.731], [8.072, 4.645, 24.726], [8.075, 0.831, 23.211], [9.821, 2.243, 22.728], [4.574, 0.831, 23.214], [5.038, 6.754, 17.8], [0.681, 8.691, 20.432], [2.823, 7.489, 22.714], [1.075, 9.883, 24.732], [7.912, 5.252, 15.652], [8.078, 9.887, 24.732], [9.825, 4.962, 22.912], [6.325, 8.74, 24.304], [6.323, 10.216, 22.922], [1.076, 6.077, 23.194], [2.648, 1.457, 14.327], [8.824, 8.798, 19.467], [4.571, 9.886, 24.737], [1.046, 5.954, 21.013], [9.83, 7.489, 22.712], [2.825, 3.494, 24.312], [6.324, 3.498, 24.308], [8.072, 2.201, 24.683], [2.934, 1.863, 20.339], [9.823, 3.495, 24.31], [9.826, 10.216, 22.916], [0.025, 3.115, 15.232], [8.793, 6.54, 17.002], [9.524, 4.721, 14.604], [4.576, 2.199, 24.688], [6.025, 10.01, 16.413], [9.743, 7.217, 20.437], [1.075, 0.83, 23.21], [9.994, 10.337, 20.355], [8.496, 0.628, 16.538], [1.074, 7.441, 24.67], [10.16, 1.679, 16.926], [1.075, 4.639, 24.728], [7.667, 9.529, 17.496], [1.139, 1.006, 21.069], [10.355, 0.566, 18.605], [6.325, 4.962, 22.906], [8.077, 7.447, 24.665], [6.32, 2.242, 22.727], [2.826, 4.959, 22.914], [2.886, 5.106, 20.424], [8.075, 6.08, 23.192], [1.985, 3.488, 19.59], [4.576, 4.644, 24.728], [6.057, 5.245, 18.665], [2.824, 8.738, 24.302], [4.586, 0.823, 21.133], [6.173, 4.82, 20.581], [1.07, 2.196, 24.685], [5.131, 1.865, 18.587], [10.427, 5.784, 16.066], [0.091, 5.882, 13.362], [6.327, 7.492, 22.713], [9.826, 6.279, 18.697], [9.261, 3.191, 17.733], [0.669, 0.12, 15.565], [7.156, 3.17, 20.034], [8.216, 0.762, 21.011], [4.578, 7.446, 24.665], [8.065, 5.927, 21.016], [6.351, 1.373, 20.301], [2.824, 10.214, 22.918], [4.602, 6.148, 21.071], [4.369, 3.628, 20.667], [4.575, 6.078, 23.193], [4.628, 0.053, 17.822], [1.822, 1.919, 16.876], [2.966, 0.342, 19.055], [9.198, 8.404, 16.34], [4.36, 6.329, 16.072], [8.207, 8.665, 12.916], [9.826, 3.581, 20.294], [6.821, 3.127, 16.936], [0.997, 2.404, 13.333], [6.465, 10.271, 19.007], [6.969, 7.53, 17.431], [2.267, 4.54, 16.609], [3.583, 8.77, 20.696], [4.295, 8.564, 18.194], [3.193, 6.055, 18.716], [9.953, 9.247, 14.21], [1.362, 8.554, 17.487], [4.628, 8.455, 14.491]]}, "structure_after_r2SCAN": {"cell_angstrom": [10.5, 10.5, 30.0], "elements": "O O Si O Si O Si O O O O Si O Si O O Si O O O O O O Si O O O O Si O O O Si Si Si O O Si O O Si O Si O O Si Si O O Si O Si Si O Si Si O O O O O O O O O O O Si O O Si Si Hf O O Hf O Hf Hf O O O O O O Hf O Hf O O O O O Hf Hf O Hf Hf O O Hf Hf O O Hf Hf Hf O O Hf O Hf O O O O O O Hf Hf O O O Hf O Hf O O O O O O O O O O O O Hf O O O Hf Hf O O O O O Ra Ra Y O O Ra Ra O O Y Ra Ra", "tags": "11100011000100101010111111001111011110100100110001010000101110011011010122222211221222221121222212211121121121211122221212121121112111112112112111111111111111111", "positions_angstrom": [[7.662, 2.956, 10.573], [3.422, 10.14, 16.128], [1.177, 6.945, 13.338], [10.055, 2.446, 9.059], [4.059, 4.326, 6.109], [10.076, 6.903, 7.901], [1.716, 8.606, 10.959], [9.26, 3.114, 12.989], [9.13, 8.247, 6.022], [6.52, 6.773, 7.864], [8.006, 0.011, 5.954], [2.326, 0.772, 15.745], [5.602, 4.932, 6.043], [1.937, 6.441, 5.801], [1.418, 7.514, 9.808], [5.473, 0.71, 6.692], [6.089, 5.381, 11.823], [7.048, 4.171, 8.096], [10.472, 0.349, 12.741], [9.766, 10.467, 7.807], [9.199, 0.434, 10.319], [5.243, 8.221, 9.544], [3.317, 8.73, 11.3], [4.069, 1.66, 9.31], [5.506, 2.395, 9.126], [1.279, 7.85, 14.655], [3.003, 5.303, 5.263], [2.064, 6.485, 7.426], [0.083, 0.549, 11.165], [5.992, 4.881, 10.278], [1.305, 4.273, 9.163], [6.195, 6.969, 12.115], [3.913, 1.186, 6.536], [7.155, 8.282, 11.779], [6.568, 3.555, 9.507], [5.922, 9.414, 11.714], [0.83, 8.115, 12.211], [9.46, 9.825, 6.317], [4.736, 4.886, 12.55], [7.665, 1.368, 8.149], [1.809, 9.397, 6.058], [7.739, 7.954, 10.236], [6.841, 5.403, 7.04], [6.835, 9.361, 8.068], [0.749, 2.096, 11.076], [0.323, 3.377, 10.074], [6.793, 7.977, 8.923], [0.389, 10.054, 5.533], [3.007, 0.001, 5.826], [4.7, 9.293, 10.621], [3.948, 2.685, 5.817], [2.928, 4.338, 9.16], [1.074, 7.456, 8.262], [0.328, 6.162, 5.496], [9.141, 1.09, 8.823], [9.542, 6.713, 6.374], [3.238, 2.895, 9.9], [3.537, 4.511, 7.59], [4.327, 0.297, 10.124], [7.506, 4.816, 12.388], [9.793, 4.379, 10.813], [3.166, 1.264, 7.981], [1.465, 8.93, 7.621], [2.225, 3.87, 12.44], [2.654, 6.391, 12.847], [2.218, 7.992, 5.296], [1.193, 10.066, 10.508], [8.562, 3.77, 11.707], [8.254, 5.712, 6.261], [3.287, 5.369, 10.384], [6.946, 0.243, 7.198], [3.177, 5.056, 12.025], [9.968, 8.299, 24.24], [2.964, 1.801, 22.672], [8.213, 4.205, 24.667], [8.216, 0.391, 23.152], [9.962, 1.804, 22.669], [4.715, 0.391, 23.155], [5.157, 6.49, 17.768], [0.781, 8.292, 20.204], [2.964, 7.049, 22.655], [1.216, 9.443, 24.672], [7.997, 4.977, 15.701], [8.219, 9.448, 24.673], [9.966, 4.522, 22.853], [6.466, 8.3, 24.244], [6.464, 9.776, 22.863], [1.218, 5.637, 23.135], [2.825, 1.704, 14.548], [8.762, 8.359, 19.842], [4.712, 9.447, 24.678], [1.216, 5.523, 20.987], [9.971, 7.05, 22.653], [2.966, 3.055, 24.253], [6.465, 3.058, 24.248], [8.214, 1.762, 24.624], [3.178, 1.479, 20.104], [9.964, 3.056, 24.251], [9.967, 9.776, 22.857], [0.133, 2.939, 15.208], [8.824, 6.295, 17.031], [9.617, 4.559, 14.641], [4.717, 1.76, 24.629], [6.121, 9.789, 16.238], [9.837, 6.831, 20.442], [1.216, 0.39, 23.151], [10.06, 9.928, 20.253], [8.749, 0.196, 15.889], [1.216, 7.001, 24.611], [10.207, 1.329, 16.79], [1.216, 4.199, 24.669], [7.773, 9.366, 17.23], [1.23, 0.566, 20.926], [10.058, -0.043, 18.337], [6.466, 4.523, 22.847], [8.219, 7.007, 24.606], [6.461, 1.802, 22.668], [2.968, 4.52, 22.855], [3.047, 4.719, 20.395], [8.216, 5.64, 23.133], [2.161, 3.141, 19.512], [4.717, 4.204, 24.669], [6.285, 5.015, 18.583], [2.966, 8.298, 24.243], [4.717, 0.368, 21.05], [6.342, 4.529, 20.507], [1.212, 1.756, 24.626], [4.891, 1.574, 18.672], [10.517, 5.603, 16.069], [0.029, 5.823, 13.349], [6.468, 7.053, 22.654], [9.844, 5.931, 18.678], [9.255, 2.726, 17.667], [0.903, 0.038, 15.352], [7.232, 2.83, 19.911], [8.328, 0.435, 20.984], [4.719, 7.006, 24.606], [8.195, 5.462, 20.994], [6.496, 1.07, 20.333], [2.966, 9.774, 22.859], [4.763, 5.779, 21.021], [4.55, 3.275, 20.652], [4.716, 5.639, 23.134], [4.716, -0.233, 17.745], [1.791, 1.637, 17.022], [2.991, -0.106, 18.885], [9.321, 8.137, 16.353], [4.445, 6.108, 16.053], [8.198, 8.614, 12.912], [9.978, 3.16, 20.268], [6.786, 2.853, 17.022], [1.112, 2.269, 13.36], [6.772, 10.348, 18.711], [7.067, 7.391, 17.362], [2.278, 4.245, 16.694], [3.456, 8.353, 20.574], [4.543, 8.326, 18.165], [3.372, 5.762, 18.711], [9.83, 9.309, 14.345], [1.466, 8.261, 17.379], [4.602, 8.201, 14.416]]}, "run_times": ["melt and quench of 2 cells with the learned potential PET-MAD, 64 runs (161 atoms): 4,298 to 8,013 s each on 4 vCPUs (AMD EPYC).", "r²SCAN relaxation, 128 runs (161 atoms): 317 to 2,439 s each on 16 vCPUs (AMD EPYC, Intel Xeon).", "HSE06 single point, 4 runs (161 atoms): 705 to 939 s each on 16 vCPUs (AMD EPYC, Intel Xeon)."]}